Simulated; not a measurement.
{"formula": "InSb", "space_group": "F-43m", "property": "point defect", "of": {"defect": "C on Sb's site"}, "method": {"name": "r²SCAN+rVV10 supercell at one k-point, searched from several starting structures in PBEsol, corrected for its size, and set against HSE06's band edges, with the energies of the states that are stable or nearly so from a larger supercell of 128 atoms", "program": "VASP 6.6.1, with our DFT code for the band edges and the permittivity, and pydefect 0.10.1 for the correction", "known_error": "Twenty-four acceptors' levels were 0.26 eV from measured ones on average, and mostly too deep; formation energies were 0.5 eV off for Schottky and Frenkel pairs, nearly all in halides, and a like calculation of neutral oxygen vacancies was 0.8 eV off; those tests had no larger supercell, with which 21 acceptors' error fell from 0.22 to 0.16 eV."}, "notes": ["Only the nearest neighbours are listed, so longer bonds may be left out.", "The remaining notes are on the crystal's structure and ground state.", "With spin–orbit coupling a gap in r²SCAN+rVV10 is usually too narrow, so it needn't be nearer the real one than the gap without."], "caution": "Some of these results are doubtful; see the notes after them.", "structure": {"cell": {"a": 6.521}, "sites": [["In", "4a", 0, 0, 0], ["Sb", "4c", 0.25, 0.25, 0.25]], "relaxed_in": "r²SCAN+rVV10", "starting_structure": "a measured one from the Crystallography Open Database"}, "values": {"host_band_gap_eV": 0.36, "stable_charges": [0, -1], "transition_levels": [{"charges": "0/-1", "above_valence_band_eV": 0.02, "below_conduction_band_eV": 0.35, "kind": "shallow acceptor"}], "formation_energy_with_fermi_level_at_valence_band_top_eV": {"0": 3.02, "-1": 3.04}, "formation_energy_with_fermi_level_in_mid_gap_eV": 2.86, "growth_for_these_energies": {"favours_the_defect": "most", "chemical_potentials_from_elements_at_0_K_eV": {"C": 0.0, "Sb": -0.4}, "in_equilibrium_with": ["elemental C", "elemental In"]}}, "ground_state": {"method": "r²SCAN+rVV10", "program": "our DFT code", "energy_above_hull_meV_per_atom": 0, "magnetic_order": "none"}, "notes_on_the_results": {"notes": ["Charges from +1 to −1 were calculated, in a supercell of 54 atoms whose images lie 13.8 Å apart. There, at one mean-value k-point, away from Γ, VASP relaxed eight defect structures with PBEsol, and then, with r²SCAN+rVV10, the best at each charge that the defect held. A relaxation stops, often at its first step in the second functional, once it is predicted to gain under 4 meV more in the first or 8 meV in the second, and that gain is counted. One that runs out of steps may have up to 50 meV left. The size correction (after Kumagai and Oba) uses a static permittivity of 16.0, from our DFT code's perturbation theory with r²SCAN. That functional gives this crystal a direct gap of only 0.12 eV, so the permittivity is a rough one, from a coarse k-mesh that avoids the points of high symmetry.", "Aligned by the mean electrostatic potential, HSE06's valence-band top lies 0.13 eV below r²SCAN+rVV10's, and its conduction-band bottom 0.13 eV above r²SCAN+rVV10's, whose gap is 0.11 eV with the supercell's settings. Spin–orbit coupling is left out, and may narrow that gap by up to a few tenths of an eV. Unless it is said below, a deep level stays put while those edges move, so its depth changes by that edge's shift.", "With r²SCAN+rVV10, VASP also relaxed the states that are stable or nearly so in a larger supercell, of 128 atoms whose images lie 18.4 Å apart, and corrected them likewise. That changed their energies by −0.20 eV at −1. The results include those changes, while the structures and any other state's energy are the first cell's. Counting from the valence-band top, the first cell alone gave (0/−1) shallow, about 0.017 eV from the valence-band top by a hydrogen-like model. A still larger cell might move the formation energy by up to as much again, either way.", "The level (0/−1) is shallow: no deeper state of its hole was found by a search that began in PBEsol, and a hydrogen-like model with a calculated band mass of 0.31 free-electron masses binds it by roughly 0.017 eV.", "At a charge of −1, it has 4 In at 2.29 Å, where Sb had 4 In at 2.82 Å.", "With the Fermi level at the valence-band top, the formation energy is 5.11 eV at a charge of +1. By these runs that charge is never stable, and in a larger cell the defect may not keep it.", "The remaining notes are on the crystal's structure and ground state.", "In r²SCAN+rVV10, a gap as narrow as this crystal's is often half the real one, or less."]}, "run_times": {"this_property": ["Our DFT code, r²SCAN single point, 2 runs (2 atoms): 3 s (8×8×8 k-mesh) and 7 s (5×5×5 k-mesh) on 4 vCPUs (Intel Xeon).", "Our DFT code, r²SCAN single point with band energies, 4 runs (2 atoms, 7×7×7 k-mesh): from 4 s (bands at 4 k-points) to 12 s (bands at 2 k-points) on 4 vCPUs (Intel Xeon), summing to 30 s.", "Our DFT code, HSE06 single point (2 atoms, 6×6×6 k-mesh): 5 s on 16 vCPUs (Intel Xeon).", "Our DFT code, HSE06 single point with band energies, 3 runs (2 atoms, 6×6×6 k-mesh, bands at 2 k-points): 9 to 46 s each on 16 vCPUs (Intel Xeon), summing to 65 s.", "Our DFT code, r²SCAN DFPT permittivity and Born charges with their ground state (2 atoms, 5×5×5 k-mesh): 37 s on 4 vCPUs (Intel Xeon).", "Our DFT code, r²SCAN DFPT Γ-point phonons with their ground state (2 atoms, 5×5×5 k-mesh): 40 s on 4 vCPUs (Intel Xeon).", "pydefect, finite-size charge corrections, 8 runs: 2 to 3 s each on 4 vCPUs (AMD EPYC), summing to 19 s.", "Its runs, timed or not, include those on the perfect crystal, and any on an element, but not those behind its hull of competing phases."]}}